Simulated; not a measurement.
{"formula": "Fe4(PO4)3(OH)3", "space_group": "C2/c", "property": "magnetic ground state among collinear orders", "method": {"name": "r²SCAN+U (U = 2.5 eV on Fe)", "program": "dft", "known_error": "On oxides and halides with a U in our tests, it told rightly whether a magnet has a net moment or is an antiferromagnet in 158 of 184, missed measured ordered moments by 0.3 μB on average, and gave an order to 10 of 11 that really have none. Its competing phases and elements may have used any of our builds. Put on one zero, their energies agreed within 0.13 meV per atom in nine of ten, but about one magnetic run in fifty ended in another state."}, "notes": ["The moments are spins alone, and a site's is that within a sphere whose radius is about 0.4 of its atom's shortest bond.", "A label such as Fe1 counts that element's sites, in the structure's order.", "In our tests on oxides, the gap in r²SCAN with a U missed measured ones by 0.5 eV on average, and was about as often too wide as too narrow."], "caution": "Some of these results are doubtful; see the notes after them.", "structure": {"cell": {"a": 19.592, "b": 7.443, "c": 7.459, "beta": 102.51}, "sites": [["Fe", "8f", 0.0768, 0.2234, 0.158], ["Fe", "8f", 0.1692, 0.4871, 0.8562], ["H", "4e", 0, -0.0054, 0.25], ["H", "8f", 0.206, 0.2957, 0.1277], ["P", "4e", 0, 0.6172, 0.25], ["P", "8f", 0.1696, 0.1382, 0.5891], ["O", "4e", 0, 0.1251, 0.25], ["O", "8f", 0.0216, 0.2618, 0.9165], ["O", "8f", 0.0627, 0.4954, 0.2351], ["O", "8f", 0.1142, 0.004, 0.6148], ["O", "8f", 0.1394, 0.2593, 0.421], ["O", "8f", 0.1645, 0.3722, 0.1022], ["O", "8f", 0.1905, 0.26, 0.7581], ["O", "8f", 0.2341, 0.0408, 0.5548]], "relaxed_in": "r²SCAN+U (U = 2.5 eV on Fe)", "starting_structure": "a measured one from the Crystallography Open Database"}, "values": {"magnetic_order": "antiferromagnetic", "kind_of_order_is_decided_in_this_method": true, "net_moment_μB_per_formula_unit": 0.0, "site_moments_μB": {"Fe1": [3.96, -3.96], "Fe2": [3.97, -3.97], "O2": [0.08, -0.08], "O3": [0.09, -0.09], "O4": [0.09, -0.09], "O5": [0.1, -0.1], "O7": [0.09, -0.09], "O8": [0.09, -0.09]}, "list_of_orders": [{"order": "the ground state's order (spins opposed in none of the Fe1–Fe2 pairs at 2.99 Å, all of the Fe1–Fe1 pairs at 3.57 Å, none at 4.75 Å and none of the Fe2–Fe2 pairs at 4.93 Å)", "energy_meV_per_magnetic_atom": -53}, {"order": "spins opposed in none of the Fe1–Fe2 pairs at 2.99 Å, all of the Fe1–Fe1 pairs at 3.57 Å, none at 4.75 Å and all of the Fe2–Fe2 pairs at 4.93 Å", "energy_meV_per_magnetic_atom": -51}, {"order": "spins opposed in none of the Fe1–Fe2 pairs at 2.99 Å, all of the Fe1–Fe1 pairs at 3.57 Å, all at 4.75 Å and half of the Fe2–Fe2 pairs at 4.93 Å", "energy_meV_per_magnetic_atom": -51}, {"order": "spins opposed in all of the Fe1–Fe2 pairs at 2.99 Å, all of the Fe1–Fe1 pairs at 3.57 Å, all at 4.75 Å and all of the Fe2–Fe2 pairs at 4.93 Å", "energy_meV_per_magnetic_atom": -40}, {"order": "parallel spins", "energy_meV_per_magnetic_atom": 0}]}, "ground_state": {"method": "r²SCAN+U", "program": "dft", "energy_above_hull_meV_per_atom": 0}, "notes_on_the_results": {"notes": ["By their coarse meshes of k-points, the list's energies can be several meV off.", "Spins are parallel out to 2.99 Å, and opposed in all of the Fe1–Fe1 pairs at 3.57 Å and in all of the Fe2–Fe2 pairs at 3.73 Å.", "This is the lowest state found from 54 collinear starts. The list's distances and energies, per Fe, are from rougher runs with fewer k-points, on the structure relaxed from parallel spins. With the two compared states relaxed and with the full k-points, this state lies 54 meV per Fe below parallel spins. The list leaves out further states, from −46 up."]}}